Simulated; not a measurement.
{"property": "capture of carriers at a defect's level", "host": "monoclinic HfO₂", "formula": "HfO2", "space_group": "P2_1/c", "defect": "C on a site of O next to Mg on a site of Hf", "symbol": "C_O–Mg_Hf", "level": "(+1/0)", "lies_on": "site 2 of O's 2 kinds (3 Hf at a mean 2.08 Å in the crystal)", "method": "Every value is calculated by DFT, and not measured, in our plane-wave PAW DFT code. Each is under its method's name: the screened hybrid HSE06; DD-r²SCAN, which is r²SCAN with a share of 1/ε∞ = 0.22 of unscreened exact exchange; the middle-range hybrid HISS; or plain r²SCAN, whose gap is too narrow. The cell has 144 sites, on r²SCAN's lattice, with one mean-value k-point and smooth cutoffs centred on 510 eV (HSE06 and HISS) and 540 eV (DD-r²SCAN and r²SCAN). Each charge's start came from a search of many sites, shapes and spins in r²SCAN and HSE06, on an earlier build. HSE06 relaxed those starts. To find two states that a downhill path joins, one charge's structure is then given the other charge and relaxed. Each method relaxed both states at those spins, and followed each along the line through the minima, with closed shells kept unpolarised. Lower electronic states were searched for at both minima's structures, and not at the other points. The points take a looser SCF tolerance than the default, which moved a test's energy by under 0.2 meV. Where the carrier leaves its orbital on the defect, the difference of the two curves is extended as a straight line. Levels have Kumagai and Oba's correction (Phys. Rev. B 89, 195205), and count from that method's own band edges. The ions beyond the cell are added, as a second vibration that a point charge displaces, to the relaxation energies, Huang–Rhys factors, light, barriers and cross-sections. Cross-sections follow Alkauskas, Yan and Van de Walle (Phys. Rev. B 90, 075202), on each method's anharmonic curves. All take HSE06's electron–phonon coupling with the bands within 26 meV of the edge, uncorrected for the cell's charge, and a point charge's Sommerfeld factor at HSE06's harmonic mean mass. That analysis is by our own code. There is no spin–orbit coupling, dispersion term, vibrational entropy or narrowing of the gap by vibrations.", "lab_check": {"result": "This kind missed most of the marks that were set before it was compared with measurements. Only its levels passed. The figures are HSE06's, mostly for Si, Ge and GaN, and no gate oxide or silicon nitride was checked.", "levels": "Passed in HSE06 and DD-r²SCAN, and missed in the other two. 55 of 57 were found, and missed by 0.13 eV on average (10% of the gap), and by up to 0.67. DD-r²SCAN's missed by 0.13, HISS's by 0.18 and r²SCAN's by 0.28. Differences within a host missed by 0.14 eV, which is 90% of their mean size, though those over 0.2 eV had the right sign in 93% of pairs. The only three in oxides (Ga₂O₃ and ZnO) were all about 0.4 eV too shallow (34 to 71% of their depth). HSE06's gaps of GaN and AlN are 8% too narrow, and the other hybrids' 5 to 16% too wide. Oxides' gaps may be further off.", "relaxation_energies": "Missed. 20 were too large by 0.17 eV on average (53% of the measured mean), as an offset and not a factor, and the other hybrids' were larger still. In GaN about 0.07 eV of that comes from how the measured ones are defined. Changes within a host were good to 28%, and those over 0.1 eV had the right sign in 96% of pairs. Ten phonon energies were 37% too low, largely as they leave out the ions beyond the cell.", "light": "Missed. All 16 energies were too low, by 0.45 eV on average (17%; DD-r²SCAN's missed by 12% and HISS's by 11%) and by up to 1.3 in ZnO, though changes over 0.2 eV within a host all had the right sign. Ten widths in GaN were within 11% on average, but their order was unreliable.", "cross_sections": "Missed badly. 30 of 44 got a value. The 16 that release under three times their relaxation energy were off by a median factor of 10, and by up to 10⁵. The other 14 were off by a median factor of about 6,000, and by up to 10¹⁰ or more, nearly all too low, as were all 7 at attractive centres.", "barriers": "Missed. The cross-sections' own had a value for only 11, which missed by 0.02 eV on average, or as much as their size. Of the 16 classical barriers on the curves, 8 were under 0.1 eV, and the rest were 0.12 to 2.3 eV. So a high barrier or a small cross-section here doesn't show that the real capture is slow."}, "known_error": "A random sample, of 69 levels of 25 defects, was repeated in HSE06 in a cell about twice as large, at one k-point. In gaps over 2 eV the levels moved by 0.3% of the gap on average, the relaxation energies by 1.5% of their mean and the barriers by 5% of theirs. In narrower gaps those were 1.3%, 7% and 27%, the last mostly in a few cases. Cross-sections typically moved under twofold, but at worst by over 10⁵ (in Ge). By the later, fuller set of those repeats, about one in nine distances between the minima, and one in seven Huang–Rhys factors, moved by 10% or more. Searching 26 crossings in all coordinates changed their barriers by about 20% of their mean, and lowered 5 by over 0.1 eV. In a small cell, VASP's HSE06 repeated 172 sums of the two relaxation energies to 0.3% of their mean in the wider gaps, and to 0.5% in the narrower. In one more it ended in another electronic state, and was 55% higher. A barrier that rests on an extended curve is rough. Searching 61 defects again, with three times the random moves, found a lower state at 7 of their 183 stable charges (4%).", "definitions": "Q is the mass-weighted distance along the straight line from the higher charge's minimum (x = 0) to the lower's (x = 1). A charge's relaxation energy is its energy at the other's structure above its own minimum. Its phonon energy is from the cell's curvature along Q about that minimum, and its Huang–Rhys factor counts the phonons in its relaxation. A barrier on the curves is the least classical energy at which the two states meet, with the carrier at its band's edge. Tunnelling or a crossing off the line can make a real activation energy far lower, and a repulsive centre's field adds to it. Marcus's is (released − λ)²/4λ, for the mean relaxation energy λ, where the two are within twofold. A capture is inverted if it releases more than the final charge's relaxation energy. Light's energies are vertical ones, between the level and that band's edge. They're given where they lie in the gap and both charges keep the carrier on the defect, and don't show that it glows. A width is at half height, for a Gaussian. It takes one vibration along the line for all those in the cell, and so is narrower than they would give wherever soft and stiff ones both take part. A cross-section is for direct capture by many phonons alone, into one final structure, and is the coefficient over √(3kT/m), with the density-of-states mass. It leaves out capture through excited or hydrogen-like states, other vibrations, Auger capture and light, so a real one can be far larger. The carrier is taken to be in its band, though many oxides trap holes by themselves. A host's atom between the sites, with an empty site beside it, has sometimes just swung aside by about 1 Å, with its bonds whole. A small v is a vacancy.", "notes_with_values_in_HSE06_unless_they_name_another_method": ["In this host HSE06 traps a hole with no defect, about 0.11 eV from its band's edge. So a defect binds one only by as much as its level is deeper than that.", "Some of these results are doubtful; see the notes after them."], "band_gap_eV": {"HSE06": 5.72, "DD-r²SCAN": 6.58, "HISS": 6.58, "r²SCAN": 4.59}, "level_above_valence_band_eV": {"HSE06": 3.17, "DD-r²SCAN": 3.5, "HISS": 3.68, "r²SCAN": 2.36}, "distance_between_the_minima_u½Å": {"HSE06": 3.7, "DD-r²SCAN": 3.64, "HISS": 3.56, "r²SCAN": 3.74}, "longest_move_of_an_atom_Å": {"HSE06": 0.39, "DD-r²SCAN": 0.38, "HISS": 0.36, "r²SCAN": 0.41}, "part_of_each_relaxation_energy_from_ions_beyond_the_cell_eV": 0.28, "states": [{"charge": 1, "net_spin_μB": 1, "structure_in_HSE06": "One C lies 0.92 Å from a 3-fold site of O, with 1 O at 1.21 Å, 2 Hf at 2.35 to 2.44 Å and 1 Mg at 2.49 Å. One Mg lies 0.39 Å from a 7-fold site of Hf, with 6 O at 1.94 to 2.37 Å and 1 C at 2.49 Å. Those two atoms are 2.49 Å apart. Of the host's other atoms, these have drawn apart: Hf–O from 2.14 to 3.04 Å.", "relaxation_energy_eV": {"HSE06": 1.42, "DD-r²SCAN": 1.48, "HISS": 1.53, "r²SCAN": 1.33}, "phonon_energy_meV": {"HSE06": 26, "DD-r²SCAN": 27, "HISS": 28, "r²SCAN": 25}, "Huang_Rhys_factor": {"HSE06": 47.0, "DD-r²SCAN": 47.0, "HISS": 47.0, "r²SCAN": 45.0}}, {"charge": 0, "net_spin_μB": 2, "structure_in_HSE06": "One C lies between the sites, with 1 O at 1.32 Å, 3 Hf at 2.34 to 2.73 Å and 1 Mg at 2.36 Å. One Mg lies 0.31 Å from a 7-fold site of Hf, with 6 O at 1.98 to 2.31 Å and 1 C at 2.36 Å. A 3-fold site of O is empty, 1.10 Å from the C and 2.33 Å from the Mg. Those two atoms are 2.36 Å apart.", "relaxation_energy_eV": {"HSE06": 1.46, "DD-r²SCAN": 1.52, "HISS": 1.56, "r²SCAN": 1.4}, "phonon_energy_meV": {"HSE06": 28, "DD-r²SCAN": 29, "HISS": 30, "r²SCAN": 28}, "Huang_Rhys_factor": {"HSE06": 45.0, "DD-r²SCAN": 46.0, "HISS": 46.0, "r²SCAN": 44.0}}], "electron_capture": {"reaction": "C_O–Mg_Hf(+1) + e⁻ → C_O–Mg_Hf(0)", "centre": "attractive", "energy_released_eV": {"HSE06": 2.55, "DD-r²SCAN": 3.08, "HISS": 2.9, "r²SCAN": 2.22}, "barrier_rests_on_an_extended_curve_in": "HSE06", "Marcus's_barrier_eV": {"HSE06": 0.21, "DD-r²SCAN": 0.42, "HISS": 0.29, "r²SCAN": 0.14}, "emitted_light_eV": {"HSE06": 1.09, "DD-r²SCAN": 1.56, "HISS": 1.34, "r²SCAN": 0.83}, "its_width_at_0_K_eV": {"HSE06": 0.53, "DD-r²SCAN": 0.55, "HISS": 0.56, "r²SCAN": 0.51}, "absorbed_light_that_frees_the_carrier_eV": {"HSE06": 3.98, "DD-r²SCAN": 4.56, "HISS": 4.43, "r²SCAN": 3.55}, "doubts_on_the_cross_section": "An attractive centre often captures much faster through its hydrogen-like states.", "direct_multiphonon_cross_section_at_300_K_cm²": {"HSE06": 9.8e-18, "DD-r²SCAN": 3e-20, "HISS": 1.1e-18, "r²SCAN": 1.1e-16}, "its_range_among_the_hybrids_in_decades": 2.5, "in_HSE06": {"coupling_eV_per_u½Å": 0.0043, "coupling_taken_at": "C_O–Mg_Hf(0)", "Sommerfeld_factor_at_300_K": 10.0, "coefficient_at_300_K_cm³_per_s": 9.2e-11, "cross_section_cm²": {"150 K": 3.8e-18, "450 K": 2.5e-17}, "its_activation_energy_near_300_K_eV": 0.05}}, "hole_capture": {"reaction": "C_O–Mg_Hf(0) + h⁺ → C_O–Mg_Hf(+1)", "centre": "neutral", "energy_released_eV": {"HSE06": 3.17, "DD-r²SCAN": 3.5, "HISS": 3.68, "r²SCAN": 2.36}, "barrier_rests_on_an_extended_curve_in": "HISS and r²SCAN", "Marcus's_barrier_eV": {"HSE06": 0.51, "DD-r²SCAN": 0.67, "HISS": 0.74, "r²SCAN": 0.18}, "emitted_light_eV": {"HSE06": 1.74, "DD-r²SCAN": 2.02, "HISS": 2.15, "r²SCAN": 1.03}, "its_width_at_0_K_eV": {"HSE06": 0.53, "DD-r²SCAN": 0.55, "HISS": 0.57, "r²SCAN": 0.5}, "absorbed_light_that_frees_the_carrier_eV": {"HSE06": 4.63, "DD-r²SCAN": 5.02, "HISS": 5.24, "r²SCAN": 3.76}, "doubts_on_the_cross_section": "The coupling along the line is very weak, as it is where symmetry forbids it, so other vibrations, or a band just past the edge, may carry the capture.", "direct_multiphonon_cross_section_at_300_K_cm²": {"HSE06": 3.1e-24, "DD-r²SCAN": "under 1e-24", "HISS": "under 1e-24", "r²SCAN": 2.7e-20}, "in_HSE06": {"coupling_eV_per_u½Å": 0.0006, "coupling_taken_at": "C_O–Mg_Hf(+1)", "Sommerfeld_factor_at_300_K": 1.0, "coefficient_at_300_K_cm³_per_s": 2.1e-17, "cross_section_cm²": {"150 K": "under 1e-24", "450 K": 3.9e-23}, "its_activation_energy_near_300_K_eV": 0.14}}, "agreement_between_methods": {"the_level_lies": {"in the gap's upper half": "HSE06, DD-r²SCAN, HISS and r²SCAN"}, "the_lower_barrier_on_the_curves_is": {"the electron's": "HSE06, DD-r²SCAN, HISS and r²SCAN"}, "the_electron's_capture_is": {"inverted": "HSE06, DD-r²SCAN, HISS and r²SCAN"}, "the_hole's_capture_is": {"inverted": "HSE06, DD-r²SCAN, HISS and r²SCAN"}, "range_of_λ_among_the_hybrids_as_percent_of_its_mean": 7}, "atoms_in_HSE06": {"orbital_that_takes_the_carrier": "By Löwdin's projections at x = 0.5 and one k-point, which can make like atoms differ, it has 57% on C1 (mostly p) and 15% on O1 (mostly p), and 1% on the half of the atoms that is furthest from the defect.", "bonds_and_near_distances_that_change_most_Å_from_+1_to_0": ["Hf4–O1 3.043 → 2.730", "Hf3–C1 2.990 → 2.732", "O1–Mg1 2.374 → 2.149", "C1–Mg1 2.487 → 2.358", "O1–C1 1.212 → 1.317", "Hf3–O1 2.285 → 2.183"], "columns": "atom | place at x = 0, in Å from the defect's middle | move to x = 1, in Å | moments at x = 0 and 1, in μB | Bader charges likewise", "nearest_atoms": ["Mg1 | -0.64 0.80 -0.70 | 0.07 -0.05 0.03 | 0.01 0.05 | 1.76 1.76", "C1 | 0.64 -0.80 0.70 | 0.02 -0.07 -0.19 | 0.44 0.98 | 0.53 -0.07", "O1 | 0.68 -1.16 -0.45 | 0.03 0.19 -0.34 | 0.21 0.32 | -1.31 -1.33", "O2 | -1.19 2.04 -2.10 | 0.02 -0.02 0.01 | 0.00 0.00 | -1.45 -1.45", "O3 | 1.23 1.51 -0.27 | 0.01 0.09 0.00 | 0.01 0.02 | -1.41 -1.40", "O4 | -1.59 2.08 0.58 | 0.00 -0.02 0.00 | 0.00 0.00 | -1.44 -1.44", "O5 | -1.43 -0.58 -2.24 | -0.11 -0.02 -0.04 | 0.00 0.01 | -1.44 -1.43", "O6 | -1.95 -0.61 0.46 | -0.06 -0.03 -0.03 | 0.02 0.04 | -1.43 -1.43", "Hf1 | -1.04 -1.76 2.05 | 0.09 0.02 -0.07 | 0.11 0.15 | 2.70 2.71", "Hf2 | 2.10 0.97 1.53 | -0.05 -0.04 -0.04 | 0.10 0.14 | 2.70 2.70", "O7 | 0.81 -2.72 2.22 | -0.06 -0.16 0.14 | 0.01 0.04 | -1.33 -1.35", "O8 | 3.18 -0.67 0.34 | 0.04 0.03 -0.01 | 0.02 0.04 | -1.40 -1.40", "Hf3 | 2.63 -2.21 -1.03 | -0.10 0.04 0.04 | 0.02 0.07 | 2.75 2.74", "Hf4 | -0.10 -1.75 -3.33 | 0.00 0.03 0.05 | 0.00 0.01 | 2.75 2.76"]}, "curves_in_HSE06": {"columns": "x | Q in u½Å | the cell's energy in eV above its own minimum, of C_O–Mg_Hf(+1) | of C_O–Mg_Hf(0). Brackets mark a point that the curve leaves out, as one charge's electrons are changing their state there or before it, and a dash one that wasn't obtained.", "points": ["-1.50 | -5.56 | 2.650 | –", "-1.12 | -4.16 | 1.419 | –", "-0.74 | -2.73 | 0.600 | (2.965)", "-0.35 | -1.30 | 0.137 | 1.993", "0.00 | 0.00 | 0.000 | 1.180", "0.25 | 0.93 | 0.070 | 0.692", "0.50 | 1.85 | 0.284 | 0.318", "0.75 | 2.78 | 0.642 | 0.081", "1.00 | 3.70 | 1.141 | 0.000", "1.33 | 4.92 | 2.002 | 0.146", "1.67 | 6.18 | 3.101 | 0.602", "2.02 | 7.47 | (4.434) | 1.398", "2.39 | 8.84 | – | 2.596"]}, "host_crystal": {"primitive_cell_Å": ["5.1136 0.0000 -0.0068", "0.0000 5.1816 0.0000", "-0.8647 0.0000 5.2237"], "supercell_matrix": [[-1, 2, -1], [1, 2, 1], [2, -1, -1]], "nearest_image_Å": 12.4, "means_over_directions_in_r²SCAN": {"optical_permittivity": 4.55, "static_permittivity": 17.6, "mean_longitudinal_optical_phonon_meV": 83}, "masses_of_one_band_and_valley_in_HSE06": {"electron": {"density_of_states": 1.6, "harmonic_mean": 1.3}, "hole": {"density_of_states": 3.1, "harmonic_mean": 2.7}}}, "notes_on_the_results": {"notes_with_values_in_HSE06_unless_they_name_another_method": ["This C_O–Mg_Hf(+1) lies 0.37 eV above the lowest that was found at that charge, and so is metastable. The level between the two charges' lowest states is at 3.54 eV from the valence band's edge.", "In C_O–Mg_Hf(0), C has left its site."]}, "run_times": ["HSE06 relaxation and search for lower electronic states in our DFT code, 4 runs (144 atoms): 32 to 103 s each on one H100.", "HSE06 in our DFT code: both charges' relaxations, the points of both curves, and the searches for lower electronic states (144 atoms): 280 s on one H100.", "HSE06 relaxation of the perfect supercell, and band edges in the primitive cell, in our DFT code (144 atoms): 19 s on one H200.", "HSE06 electron–phonon couplings with the band edges in our DFT code (144 atoms): 211 s on one H100.", "DD-r²SCAN in our DFT code: both charges' relaxations, the points of both curves, and the searches for lower electronic states (144 atoms): 372 s on one H100.", "DD-r²SCAN relaxation of the perfect supercell, and band edges in the primitive cell, in our DFT code (144 atoms): 17 s on one H200.", "HISS in our DFT code: both charges' relaxations, the points of both curves, and the searches for lower electronic states (144 atoms): 394 s on one H100.", "HISS relaxation of the perfect supercell, and band edges in the primitive cell, in our DFT code (144 atoms): 49 s on one H200.", "r²SCAN in our DFT code: both charges' relaxations, the points of both curves, and the searches for lower electronic states (144 atoms): 1,849 s on 32 vCPUs (Intel Xeon 6975P-C).", "r²SCAN relaxation of the perfect supercell, and band edges in the primitive cell, in our DFT code (144 atoms): 20 s on 32 vCPUs (AMD EPYC)."]}